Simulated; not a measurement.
{"formula": "Ra2NpO2(PO4)2", "space_group": "C2/m", "property": "Mössbauer parameters", "of": {"nucleus": "237Np"}, "method": {"name": "r²SCAN", "program": "dft", "known_error": "In our tests its isomer shifts missed 6 measured ones by 6 mm/s on average, of a range of 92."}, "notes": ["The parameters are for atoms at rest. They are calculated with harder PAW data than usual. Velocities are for the γ ray of 59.54 keV. They are calculated without the U, on the structure and in the magnetic order that r²SCAN+U gave. The coupling is eQVzz, for the ground level's tabulated quadrupole moment Q of +3886 mb (Stone, IAEA, INDC(NDS)-0833, 2021).", "The isomer shift is against NpAl₂, from the density at the nucleus by a straight line that is fitted to the measured shifts of 6 sites. So few sites, of which only one is in a metal, make the known error itself unsure. The one of Np(VI) was missed by 16 mm/s when it was left out of the fit. We haven't compared this nucleus's calculated couplings with measured ones.", "Spin–orbit coupling is left out, which can move the gradients at and beside Np. In our tests it moved some heavy elements' by next to nothing, and Bi's in Bi₂Se₃ by over half.", "The gradients are those of the magnetic state, whose order, uneven filling of the orbitals or slight distortion can give a site a gradient or an asymmetry that the structure's symmetry forbids.", "The remaining notes are on the crystal's structure and ground state.", "Nearly all the compounds of Ra from which the hull is built are copies of like elements' compounds, so a missing competing phase is likelier than usual.", "The ground state's moments on neptunium are the spins alone, without the orbital moments that spin–orbit coupling brings. The real moments on neptunium, and their order, may be quite different, or they may vanish.", "With spin–orbit coupling a gap in r²SCAN+U is usually too narrow, so it needn't be nearer the real one than the gap without.", "r²SCAN+U can choose the wrong magnetic order, or give one to a crystal that really has none."], "caution": "The crystal's structure or ground state is in some doubt; see the notes after the results.", "values": {"sites": {"Np": {"isomer_shift_mm_per_s": -50, "quadrupole_coupling_mm_per_s": null}}}, "structure": {"cell": {"a": 12.829, "b": 5.493, "c": 7.197, "beta": 102.46}, "sites": [["Ra", "4i", 0.3365, 0, 0.2926], ["Np", "2a", 0, 0, 0], ["P", "4i", 0.3563, 0, 0.7785], ["O", "4i", 0.0318, 0, 0.7729], ["O", "4i", 0.2478, 0, 0.6415], ["O", "4i", 0.4479, 0, 0.6766], ["O", "8j", 0.1361, 0.2747, 0.0849]], "relaxed_in": "r²SCAN+U (U = 1 eV on Np)", "starting_structure": "a guess, made by putting other elements into another crystal's structure, with its cell estimated from like compounds, by learned potentials and a fit to DFT's volumes"}, "ground_state": {"method": "r²SCAN+U", "program": "dft", "energy_above_hull_meV_per_atom": 0, "magnetic_order": "ferromagnetic", "kind_of_order_is_decided_in_this_method": false}, "notes_on_the_results": {"notes": ["At Np the calculation gives a quadrupole coupling eQVzz of +223.55 mm/s, from Vzz = +114 towards a neighbouring O and η = 0.40, with Vzz in 10²¹ V/m².", "No quadrupole coupling is given as a value, since the f shell may be partly filled, and this calculation can't be relied on for which of its orbitals are filled.", "No hyperfine field is given, since at Np it usually comes mostly from the 5f electrons' orbital moment, which needs spin–orbit coupling.", "The remaining notes are on the crystal's structure and ground state.", "The magnetic order is undecided, since the lowest states are too close to rank with confidence.", "The gap depends on the order: in r²SCAN+U and on the same k-points, another state, with opposed spins and no net moment, has a gap that is 0.07 eV wider.", "The electrons with a U may settle in several states, and this is the lowest that a search found in this cell."]}, "run_times": {"this_property": ["r²SCAN single point (15 atoms, 48 k-points, spin-polarised): 38 s on 4 vCPUs (Intel Xeon).", "r²SCAN single point (15 atoms, 192 k-points, spin-polarised): 28 s on 16 vCPUs (AMD EPYC).", "r²SCAN single point with electric field gradients (15 atoms, 192 k-points, spin-polarised, 800 eV cutoff): 33 s on 16 vCPUs (AMD EPYC).", "Together these used 19 vCPU-minutes."]}}